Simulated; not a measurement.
{"material": "amorphous HfO₂", "defect": "interstitial Br", "method": "These results are calculated by density functional theory, in the hybrid HSE06 unless a key names another functional. The film is modelled by 6 periodic cells, with no surface, which were chosen from 12 for a low energy and a wide gap. First the learned potential PET-MAD-S 1.6 quenched them from the melt at about 70 K/ps, with springs to keep hot anions from pairing. r²SCAN then aged each by keeping whichever of over 100 local disturbances lowered it, and r²SCAN+rVV10 relaxed it to zero stress. Plain r²SCAN then relaxed its atoms once more. Each site is a random hollow of a cell. The film only relaxes about the defect, and isn't melted or annealed with it, so an impurity that was there during growth may be bonded otherwise. The search can move the defect by a bond or more, and to another place at each charge. Our plane-wave PAW DFT code relaxed each charge at fixed volume and spin, first in r²SCAN (500 eV) from distorted starts and from the neighbouring charges' structures, and then in HSE06 (450 eV) from the best of those, at Γ. Spin–orbit coupling and zero-point motion are left out. Charged cells have Kumagai and Oba's correction, and vertical levels that of Gake et al., both in our own code, with the film's dielectric constants from perturbation theory in r²SCAN, at Γ in one to three of its cells.", "known_error": "In our tests, mostly on vacancies, H and main-group guests in oxides and nitrides, a site's thermodynamic level in HSE06 moved by 0.05 eV in VASP at the same structures (root mean square), by 0.2 in a cell four times as large, and by 0.2 with 60% more starts, which moved a mean of six sites by 0.1. Most hardly moved, and a few by 1 eV or more. Those starts moved HSE06's vertical levels by 0.4 eV, and formation energies in both HSE06 and r²SCAN by 0.2, apart from two sites in Si₃N₄. Where we compared them, HSE06's gaps of such cells lay from about 1.5 eV under measured ones (SiO₂ and AlN) to about 1 over (Nb₂O₅), so whether a level near an edge is in a real film's gap isn't settled.", "check_against_measurements": "In HSE06, eleven vertical levels in amorphous oxides were 0.9 eV from measured absorption, photoemission and detrapping energies (root mean square), which misses our bar of 0.6, though an absorption also has the attraction that these leave out. The error in a change was 1.2 eV, against 2.1 for predicting none. HSE06's thermodynamic levels in two silicate glasses failed against redox potentials in melts: under 80% of pairs were in order, and changes were worse than predicting none. A melt compensates each charge and these cells don't, and the errors follow the defect's charge, by about 1 eV for each unit.", "definitions": "A level is the Fermi level at which two relaxed charges are equal in energy, whatever barrier lies between them. A vertical level keeps the atoms of its first charge, and has no attraction between electron and hole. Each method's edges are its own highest filled and lowest empty levels of the same cell with nothing added. They can be tail states, and they and the film's own traps can lie on the miscoordinated atoms that a fast quench leaves. U is the level at which a charge gains an electron less that at which it loses one. It is given only at sites where every carrier is on or beside the defect, so its mean needn't be the difference of the mean levels. A carrier counts as spread if under about half of it lies in a sphere of 15 atoms' volume. So small a cell can't hold a shallow, hydrogen-like state. A state with no unpaired electron is spin-restricted. Each method has its own state of each charge, which is the lowest that it found, except that one with a spread carrier has to be 0.7 eV lower to count, and one with a carrier trapped elsewhere 0.5 eV. Charges that weren't tried can be lower, as the film itself can trap further carriers. A bond is any contact within 0.45 Å of the covalent radii's sum that no third atom bridges at over 80°. Formation energies have the Fermi level at the method's own valence edge, and exchange atoms with solid Br₂. They leave out what the glass itself gained, where undoing the defect shows a gain.", "charges_tried": ["+1", "0", "−1"], "sites": 6, "levels": [{"charges": "+1/0", "above_valence_edge_in_hse06_ev": {"mean": 2.45, "standard_deviation": 0.27, "sites": 6}, "below_conduction_edge_in_hse06_ev": {"mean": 3.16, "standard_deviation": 0.28, "sites": 6}, "above_valence_edge_by_site_in_hse06_ev": [2.67, 2.25, 2.65, 2.73, 2.07, 2.36], "above_valence_edge_in_r2scan_ev": {"mean": 1.56, "standard_deviation": 0.27, "sites": 6}}, {"charges": "0/−1", "above_valence_edge_in_hse06_ev": {"mean": 1.46, "standard_deviation": 0.44, "sites": 6}, "below_conduction_edge_in_hse06_ev": {"mean": 4.16, "standard_deviation": 0.49, "sites": 6}, "above_valence_edge_by_site_in_hse06_ev": [1.92, 1.55, 1.07, 1.05, 1.12, 2.03], "above_valence_edge_in_r2scan_ev": {"mean": 0.78, "standard_deviation": 0.44, "sites": 6}}, {"charges": "+1/−1", "above_valence_edge_in_hse06_ev": {"mean": 1.95, "standard_deviation": 0.25, "sites": 6}, "below_conduction_edge_in_hse06_ev": {"mean": 3.66, "standard_deviation": 0.3, "sites": 6}, "above_valence_edge_by_site_in_hse06_ev": [2.29, 1.9, 1.86, 1.89, 1.59, 2.19], "above_valence_edge_in_r2scan_ev": {"mean": 1.17, "standard_deviation": 0.27, "sites": 6}}], "vertical_levels": [{"from_charge": "+1", "to_charge": "0", "above_valence_edge_in_hse06_ev": {"mean": 5.13, "standard_deviation": 0.4, "sites": 5}, "below_conduction_edge_in_hse06_ev": {"mean": 0.46, "standard_deviation": 0.46, "sites": 5}, "above_valence_edge_by_site_in_hse06_ev": [5.61, 5.19, null, 5.26, 4.5, 5.07], "notes_on_hse06": ["At 1 of the 6 sites there is no value, as a carrier lay away from the defect, the orbital nearest the gap wasn't the defect's, the changed state wasn't found on it, or a calculation failed. The mean leaves such sites out."]}, {"from_charge": "0", "to_charge": "+1", "above_valence_edge_in_hse06_ev": {"mean": 0.26, "standard_deviation": 0.19, "sites": 4}, "below_conduction_edge_in_hse06_ev": {"mean": 5.3, "standard_deviation": 0.17, "sites": 4}, "above_valence_edge_by_site_in_hse06_ev": [0.48, 0.24, null, 0.02, null, 0.28], "notes_on_hse06": ["At 2 of the 6 sites there is no value, as a carrier lay away from the defect, the orbital nearest the gap wasn't the defect's, the changed state wasn't found on it, or a calculation failed. The mean leaves such sites out."]}, {"from_charge": "0", "to_charge": "−1", "above_valence_edge_in_hse06_ev": {"mean": 3.18, "standard_deviation": 0.37, "sites": 6}, "below_conduction_edge_in_hse06_ev": {"mean": 2.43, "standard_deviation": 0.42, "sites": 6}, "above_valence_edge_by_site_in_hse06_ev": [3.49, 3.08, 2.7, 3.24, 2.91, 3.69]}, {"from_charge": "−1", "to_charge": "0", "above_valence_edge_in_hse06_ev": {"mean": 0.67, "sites": 1}, "below_conduction_edge_in_hse06_ev": {"mean": 4.96, "sites": 1}, "above_valence_edge_by_site_in_hse06_ev": [0.67, null, null, null, null, null], "notes_on_hse06": ["At 5 of the 6 sites there is no value, as a carrier lay away from the defect, the orbital nearest the gap wasn't the defect's, the changed state wasn't found on it, or a calculation failed. The mean leaves such sites out."]}], "u_by_charge_in_hse06_ev": {"0": {"mean": -1.0, "standard_deviation": 0.53, "sites": 6}}, "states_in_hse06": [{"charge": "+1", "sites_by_where_its_carriers_lie": {"on or beside the defect": 6}, "sites_where_it_is_the_lowest_of_the_charges_tried_somewhere_in_the_gap": 6, "sites_by_unpaired_electrons": {"0": 6}, "sites_with_a_new_bond_between_anions": {"Br–O": 6}, "bonds_of_the_added_Br": {"O": {"mean_number": 1.7, "mean_length_angstrom": 1.96}, "Hf": {"mean_number": 1.5, "mean_length_angstrom": 2.81}}, "formation_energy_in_r2scan_ev": {"mean": 1.23, "standard_deviation": 1.48, "sites": 6}}, {"charge": "0", "sites_by_where_its_carriers_lie": {"on or beside the defect": 6}, "sites_where_it_is_the_lowest_of_the_charges_tried_somewhere_in_the_gap": 0, "sites_by_unpaired_electrons": {"1": 6}, "sites_by_element_with_most_spin": {"O": 5, "Br": 1}, "spin_on_the_added_Br_where_the_state_has_unpaired_electrons": {"mean": 0.41, "standard_deviation": 0.08, "sites": 6}, "bonds_of_the_added_Br": {"Hf": {"mean_number": 2.5, "mean_length_angstrom": 2.84}, "O": {"mean_number": 0.5, "mean_length_angstrom": 2.25}}, "formation_energy_in_r2scan_ev": {"mean": 2.79, "standard_deviation": 1.43, "sites": 6}}, {"charge": "−1", "sites_where_it_is_the_lowest_of_the_charges_tried_somewhere_in_the_gap": 6, "sites_by_unpaired_electrons": {"0": 6}, "bonds_of_the_added_Br": {"Hf": {"mean_number": 3.7, "mean_length_angstrom": 2.85}}, "formation_energy_in_r2scan_ev": {"mean": 3.57, "standard_deviation": 1.66, "sites": 6}}], "film": {"cells": 6, "atoms_in_a_cell": {"Hf": 36, "O": 72}, "atoms_of_all_its_cells_by_number_of_bonds_in_r2scan": {"Hf": {"5": 4, "6": 77, "7": 113, "8": 20, "9": 2}, "O": {"2": 9, "3": 265, "4": 152, "5": 6}}, "density_in_r2scan_rvv10_g_per_cm3": 9.64, "static_dielectric_constant_in_r2scan": 19.14, "electronic_dielectric_constant_in_r2scan": 4.52, "gap_in_hse06_ev": 5.62, "gap_in_r2scan_ev": 4.49, "cells_found_to_trap_one_hole_stably_with_nothing_added_in_hse06": "6 of 6", "level_of_that_hole_above_valence_edge_in_hse06_ev": {"mean": 1.0, "standard_deviation": 0.14, "sites": 6}, "cells_found_to_trap_one_electron_stably_with_nothing_added_in_hse06": "5 of 5", "level_of_that_electron_above_valence_edge_in_hse06_ev": {"mean": 5.04, "standard_deviation": 0.13, "sites": 5}}, "run_times": ["a batch of r²SCAN relaxations in our DFT code, 109 runs (108 to 109 atoms): 16 to 829 s each on 16 vCPUs (AMD EPYC).", "a batch of HSE06 relaxations in our DFT code, 30 runs (108 to 109 atoms): 54 to 564 s each on 16 vCPUs (AMD EPYC).", "a batch of HSE06 single points in our DFT code, 6 runs (109 atoms): 188 to 427 s each on 16 vCPUs (AMD EPYC)."]}